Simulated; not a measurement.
{"subject": "A step of wet etching: the Si–O bond of Si(OSiH₃)(OH)₂–OSiH₃, attacked in water by H₃PO₄, with 1 further water molecule", "context": "The cluster is a free molecule that stands for one site of SiO₂, with no lattice to hold it. The etchant is met in hot phosphoric acid. Clusters and etchants are crossed systematically, so this needn't be a workable etch, and one step's rate isn't a film's etch rate.", "cluster_smiles": "O[Si:1](O)(O[SiH3])[O:2][SiH3]", "etchant_smiles": "[OH:3]P(O)(O)=O", "numbered_atoms": "1 is the centre, 2 leaves it, and 3 or an atom like it attacks. Protons on N, O, S and halogens are free to move, so the names are of the starting forms.", "total_charge": 0, "method": {"search": "A learned potential (OrbMol-v2), with a correction for the solvent that we fitted to DFT, searched at random for the complexes, intermediates and saddles, with protons passing directly or by way of the other molecules. It kept only paths on which the named etchant breaks the named bond, though a water may bind the centre too, and which leave the cluster's other bonds whole. So an attack by another of the molecules, on another bond or on a capping group may be faster. Most of that search ran on a quicker network that we taught to copy the potential, which then refined the lowest. All structures are closed shells, so no path by way of radicals, or of the solid's own electrons and holes, was searched.", "structures_and_vibrations": "B3LYP-D4 in PySCF, in a C-PCM continuum of water with SMD's radii (but at least 2 Å for metals), then converged the lowest candidates, followed each saddle downhill to both its ends by relaxations in short steps, and gave the vibrations, by differences of its forces. Its basis is def2-SVP on H to F, and def2-TZVP on heavier atoms without the main groups' f functions, with diffuse functions on N, chalcogens and halogens. Every structure, vibration and energy here is from DFT or beyond. ", "energies": "Final energies are single points by PySCF, in the def2-TZVPD basis with density fitting, in SMD's continuum of water at 25 °C, with SMD18's radii for Br and I and at least 2 Å for each metal. Elements past Kr have def2's scalar-relativistic core potentials, and there is no other relativity, no spin–orbit coupling and no counterpoise correction. The second continuum is C-PCM, with 1.2 times the van der Waals radii (1.32 Å for H, and at least 2.4 Å for metals) and no surface tensions. The values in a vacuum are on the same structures. There most ions with two or more negative charges don't bind their last electrons, which only the basis holds in. CCSD(T) is a composite estimate of its basis limit in a vacuum, with ωB97M-V's solvation energy added: Hartree–Fock in quadruple zeta, MP2's correlation extrapolated from triple and quadruple zeta (both by PySCF), and Psi4's DLPNO-CCSD(T) less its local MP2 in triple zeta, with its normal cut-offs, but for a tight one on pairs and looser ones on triples. The bases are jun-cc-pV(n+d)Z for H, B to F and Al to Cl, cc-pwCVnZ for the d block, and aug-cc-pwCVnZ less its highest diffuse shell for the heavier p block, with core potentials from Cu on. The d block's outer cores and the heavier p block's d shells are correlated, and other cores are frozen. On 14 small reactions of ours, the local approximation was 0.014 eV (0.6% of their mean size) from canonical CCSD(T) on average, and at most 0.04 eV (3%), and bound every complex a little too weakly.", "charges_and_bond_orders": "Charges, Wiberg's bond orders (both in intrinsic atomic orbitals) and frontier levels are ωB97M-V's in SMD. Atoms are numbered by their lines in that point's own structure, and angles are in degrees.", "free_energies": "A free energy adds to each method's energy the zero-point and thermal terms of a rigid rotor and harmonic oscillator, with Grimme's free-rotor entropy for soft modes, at 1 mol/L. Each state is the lowest arrangement that was found for it, with no symmetry number or entropy of conformers, so values are for one bond. Changes of conformer and of hydrogen bonds, the moves of protons away from an intermediate's centre or within the reactants' and products' complexes, and a metal's uptake of water are all taken to be fast.", "barriers_and_rates": "The barrier is the largest rise in free energy along the path, from the separate reactants, their complex, or any intermediate that is reached before that rise's top. B3LYP-D4, with estimated thermal terms, judges which minima off the path are so reached. But where such a minimum seemed deep enough to raise the barrier, and its way in lay within about 30 kJ/mol of that top, ωB97M-V at 25 °C settles it for all methods. Every method's barrier is along the path that is lowest by ωB97M-V, which needn't be its own lowest. Rates are Eyring's, with no tunnelling or recrossing. The continuum is that of pure water at 25 °C at every temperature, which is a rough stand-in for a hot or concentrated bath, and its own entropy is counted in the energy. Bringing molecules together costs a gas's entropy here, so a barrier from the separate reactants probably grows too fast with temperature, by roughly 15 kJ/mol in 100 K, and these rates give no reliable activation energy."}, "known_errors": "These calculations missed their check against measurements, in every method. On 31 measured rates of molecules in water, ωB97M-V's barriers are 13 kJ/mol (17%) off on average, which is over a hundredfold in rate. It orders 49 of 53 clearly different pairs of molecules' rates rightly, but its differences are about as far off as the measured ones are large. Against 19 etch rates of Si, Ge and their compounds, each taken as one site's barrier, it's 27 kJ/mol (30%) off, and orders only 16 of 21 clear pairs rightly, so it doesn't predict selectivities. Its 22 activation energies are 30 kJ/mol (51%) too low on average. No molecule tested an oxidation, fluoride's attack on Si, or any bond of Si or Ge but Si–O, and nothing tested HfO₂, ZrO₂, a low-k film or any III–V compound but AlN. For Si–O bonds, ωB97M-V's barriers are 13 kJ/mol (19%) too high on average for four methylsiloxanes with H₃O⁺ and OH⁻, but 30 (30%) too low against six etch rates of silica. In our own tests, three new searches in place of the one, with an earlier and less thorough way of following them up, moved 102 barriers by 4 kJ/mol (6%) on average, 13 of them by over 10, and by at most 26. Converging and vibrating the structures again in a triple-zeta basis on every atom moved 21 smaller cases' barriers by 1.2 kJ/mol (1.4%) on average, and by at most 4. The forces leave out the grid's response. Adding it, on a finer grid, moved 34 structures' free energies by 0.3 kJ/mol on average (0.4% of a typical barrier), and by at most 3.", "separate_reactants": {"about": "The zero of every level is the cluster alone at 1 mol/L, and the etchant together with its waters at 1 mol/L, each in the continuum.", "cluster": {"centre": "Si2", "centre's_charge": 1.96, "centre's_neighbours": [{"atoms": "Si2–O6", "group": "O(Si), which leaves", "length_ang": 1.619, "bond_order": 0.73, "charge": -1.02, "hydrogen_bonds_accepted": 0}, {"atoms": "Si2–O1", "group": "OH", "length_ang": 1.633, "bond_order": 0.76, "charge": -0.91, "hydrogen_bonds_accepted": 0, "angle_from_the_leaving_atom": 105}, {"atoms": "Si2–O3", "group": "OH", "length_ang": 1.636, "bond_order": 0.75, "charge": -0.91, "hydrogen_bonds_accepted": 0, "angle_from_the_leaving_atom": 112}, {"atoms": "Si2–O4", "group": "O(Si)", "length_ang": 1.619, "bond_order": 0.72, "charge": -1.02, "hydrogen_bonds_accepted": 0, "angle_from_the_leaving_atom": 111}], "highest_filled_eV": -11.099, "lowest_empty_eV": 0.637, "imaginary_modes_counted_as_real_per_cm": ["16i"]}, "etchant_with_its_waters": {"molecules": "H₃PO₄ + H₂O", "highest_filled_eV": -11.222}}, "mechanism": "associative: the centre takes a new group, and the bond breaks afterwards", "lowest_path_found": [{"point": "the reactants' complex", "molecules": "Si₃H₈O₄ + H₃PO₄ + H₂O", "free_energy_at_25_C_kJ_per_mol": {"ωB97M-V": 17.4, "PBE0-D3(BJ)": 9.9, "r²SCAN-D4": 10.0, "LC-ωPBE-D3(BJ)": 16.7, "ωB97M-V in C-PCM": 12.8}, "energy_without_thermal_terms_by_ωB97M-V_kJ_per_mol": -46.4, "centre": "Si2", "centre's_charge": 1.95, "centre's_neighbours": [{"atoms": "Si2–O6", "group": "O(Si), which leaves", "length_ang": 1.64, "bond_order": 0.69, "charge": -1.01, "hydrogen_bonds_accepted": 1}, {"atoms": "Si2–O1", "group": "OH", "length_ang": 1.649, "bond_order": 0.71, "charge": -0.87, "hydrogen_bonds_accepted": 1, "angle_from_the_leaving_atom": 108}, {"atoms": "Si2–O3", "group": "OH", "length_ang": 1.613, "bond_order": 0.81, "charge": -0.93, "hydrogen_bonds_accepted": 0, "angle_from_the_leaving_atom": 113}, {"atoms": "Si2–O4", "group": "O(Si)", "length_ang": 1.612, "bond_order": 0.74, "charge": -1.01, "hydrogen_bonds_accepted": 0, "angle_from_the_leaving_atom": 107}]}, {"point": "saddle 1", "what": "Between the two ends of its descents, Si2–O12 forms.", "unstable_mode_per_cm": "86i", "that_mode_mostly_changes": ["Si2–O12"], "free_energy_at_25_C_kJ_per_mol": {"ωB97M-V": 47.8, "PBE0-D3(BJ)": 47.5, "r²SCAN-D4": 43.5, "LC-ωPBE-D3(BJ)": 49.3, "ωB97M-V in C-PCM": 41.1}, "energy_without_thermal_terms_by_ωB97M-V_kJ_per_mol": -26.3, "centre": "Si2", "centre's_charge": 1.9, "centre's_neighbours": [{"atoms": "Si2–O6", "group": "O(Si), which leaves", "length_ang": 1.68, "bond_order": 0.64, "charge": -1.03, "hydrogen_bonds_accepted": 0}, {"atoms": "Si2–O1", "group": "OH", "length_ang": 1.669, "bond_order": 0.69, "charge": -0.86, "hydrogen_bonds_accepted": 1, "angle_from_the_leaving_atom": 98}, {"atoms": "Si2–O3", "group": "OH", "length_ang": 1.664, "bond_order": 0.7, "charge": -0.87, "hydrogen_bonds_accepted": 1, "angle_from_the_leaving_atom": 98}, {"atoms": "Si2–O4", "group": "O(Si)", "length_ang": 1.636, "bond_order": 0.71, "charge": -1.01, "hydrogen_bonds_accepted": 0, "angle_from_the_leaving_atom": 99}, {"atoms": "Si2–O12", "group": "O(P)", "length_ang": 2.157, "bond_order": 0.26, "charge": -0.98, "hydrogen_bonds_accepted": 0, "angle_from_the_leaving_atom": 179}]}, {"point": "intermediate 1", "what": "an adduct", "molecules": "Si₃H₁₁PO₈ + H₂O", "free_energy_at_25_C_kJ_per_mol": {"ωB97M-V": 42.2, "PBE0-D3(BJ)": 39.6, "r²SCAN-D4": 35.4, "LC-ωPBE-D3(BJ)": 41.2, "ωB97M-V in C-PCM": 35.3}, "energy_without_thermal_terms_by_ωB97M-V_kJ_per_mol": -27.6, "centre": "Si2", "centre's_charge": 1.88, "centre's_neighbours": [{"atoms": "Si2–O6", "group": "O(Si), which leaves", "length_ang": 1.65, "bond_order": 0.68, "charge": -1.01, "hydrogen_bonds_accepted": 0}, {"atoms": "Si2–O1", "group": "OH", "length_ang": 1.682, "bond_order": 0.67, "charge": -0.86, "hydrogen_bonds_accepted": 1, "angle_from_the_leaving_atom": 119}, {"atoms": "Si2–O3", "group": "OH", "length_ang": 1.675, "bond_order": 0.69, "charge": -0.86, "hydrogen_bonds_accepted": 1, "angle_from_the_leaving_atom": 120}, {"atoms": "Si2–O4", "group": "O(Si)", "length_ang": 1.706, "bond_order": 0.61, "charge": -1.04, "hydrogen_bonds_accepted": 0, "angle_from_the_leaving_atom": 96}, {"atoms": "Si2–O12", "group": "O(P)", "length_ang": 1.962, "bond_order": 0.36, "charge": -0.96, "hydrogen_bonds_accepted": 0, "angle_from_the_leaving_atom": 86}]}, {"point": "saddle 2", "what": "Between the two ends of its descents, H26 moves from O13 to O6.", "unstable_mode_per_cm": "403i", "that_mode_mostly_changes": ["O6–H26", "O13–H26"], "free_energy_at_25_C_kJ_per_mol": {"ωB97M-V": 82.0, "PBE0-D3(BJ)": 76.0, "r²SCAN-D4": 70.8, "LC-ωPBE-D3(BJ)": 77.1, "ωB97M-V in C-PCM": 82.6}, "energy_without_thermal_terms_by_ωB97M-V_kJ_per_mol": 9.6, "centre": "Si2", "centre's_charge": 1.87, "centre's_neighbours": [{"atoms": "Si2–O6", "group": "O(Si), which leaves", "length_ang": 1.846, "bond_order": 0.45, "charge": -0.93, "hydrogen_bonds_accepted": 1}, {"atoms": "Si2–O1", "group": "OH", "length_ang": 1.656, "bond_order": 0.73, "charge": -0.89, "hydrogen_bonds_accepted": 0, "angle_from_the_leaving_atom": 88}, {"atoms": "Si2–O3", "group": "OH", "length_ang": 1.762, "bond_order": 0.57, "charge": -0.88, "hydrogen_bonds_accepted": 1, "angle_from_the_leaving_atom": 173}, {"atoms": "Si2–O4", "group": "O(Si)", "length_ang": 1.656, "bond_order": 0.69, "charge": -1.02, "hydrogen_bonds_accepted": 0, "angle_from_the_leaving_atom": 90}, {"atoms": "Si2–O12", "group": "O(P)", "length_ang": 1.714, "bond_order": 0.58, "charge": -0.97, "hydrogen_bonds_accepted": 0, "angle_from_the_leaving_atom": 85}], "other_changing_bonds": [{"atoms": "O6–H26", "length_ang": 1.285, "bond_order": 0.35}, {"atoms": "O13–H26", "length_ang": 1.151, "bond_order": 0.48}]}, {"point": "intermediate 2", "what": "an adduct", "molecules": "Si₃H₁₁PO₈ + H₂O", "free_energy_at_25_C_kJ_per_mol": {"ωB97M-V": 59.3, "PBE0-D3(BJ)": 61.4, "r²SCAN-D4": 59.9, "LC-ωPBE-D3(BJ)": 57.5, "ωB97M-V in C-PCM": 60.2}, "energy_without_thermal_terms_by_ωB97M-V_kJ_per_mol": -10.9, "centre": "Si2", "centre's_charge": 1.88, "centre's_neighbours": [{"atoms": "Si2–O6", "group": "OH(Si), which leaves", "length_ang": 1.905, "bond_order": 0.38, "charge": -0.84, "hydrogen_bonds_accepted": 0}, {"atoms": "Si2–O1", "group": "OH", "length_ang": 1.652, "bond_order": 0.74, "charge": -0.91, "hydrogen_bonds_accepted": 0, "angle_from_the_leaving_atom": 87}, {"atoms": "Si2–O3", "group": "OH", "length_ang": 1.665, "bond_order": 0.7, "charge": -0.88, "hydrogen_bonds_accepted": 1, "angle_from_the_leaving_atom": 90}, {"atoms": "Si2–O4", "group": "O(Si)", "length_ang": 1.647, "bond_order": 0.67, "charge": -1.01, "hydrogen_bonds_accepted": 0, "angle_from_the_leaving_atom": 85}, {"atoms": "Si2–O12", "group": "O(P)", "length_ang": 1.777, "bond_order": 0.51, "charge": -0.97, "hydrogen_bonds_accepted": 0, "angle_from_the_leaving_atom": 178}], "imaginary_modes_counted_as_real_per_cm": ["39i"]}, {"point": "saddle 3", "what": "Between the two ends of its descents, Si2–O6 breaks.", "unstable_mode_per_cm": "87i", "that_mode_mostly_changes": ["Si2–O6"], "free_energy_at_25_C_kJ_per_mol": {"ωB97M-V": 59.7, "PBE0-D3(BJ)": 63.2, "r²SCAN-D4": 61.8, "LC-ωPBE-D3(BJ)": 60.4, "ωB97M-V in C-PCM": 59.1}, "energy_without_thermal_terms_by_ωB97M-V_kJ_per_mol": -6.6, "centre": "Si2", "centre's_charge": 1.91, "centre's_neighbours": [{"atoms": "Si2–O6", "group": "OH(Si), which leaves", "length_ang": 2.25, "bond_order": 0.21, "charge": -0.87, "hydrogen_bonds_accepted": 0}, {"atoms": "Si2–O1", "group": "OH", "length_ang": 1.648, "bond_order": 0.73, "charge": -0.88, "hydrogen_bonds_accepted": 1, "angle_from_the_leaving_atom": 83}, {"atoms": "Si2–O3", "group": "OH", "length_ang": 1.634, "bond_order": 0.77, "charge": -0.9, "hydrogen_bonds_accepted": 0, "angle_from_the_leaving_atom": 84}, {"atoms": "Si2–O4", "group": "O(Si)", "length_ang": 1.623, "bond_order": 0.71, "charge": -1.01, "hydrogen_bonds_accepted": 0, "angle_from_the_leaving_atom": 81}, {"atoms": "Si2–O10", "group": "O(P)", "length_ang": 1.711, "bond_order": 0.57, "charge": -0.97, "hydrogen_bonds_accepted": 0, "angle_from_the_leaving_atom": 178}]}, {"point": "the products' complex", "molecules": "Si₂H₇PO₇ + SiH₄O + H₂O", "free_energy_at_25_C_kJ_per_mol": {"ωB97M-V": 27.9, "PBE0-D3(BJ)": 21.5, "r²SCAN-D4": 23.5, "LC-ωPBE-D3(BJ)": 25.7, "ωB97M-V in C-PCM": 33.2}, "energy_without_thermal_terms_by_ωB97M-V_kJ_per_mol": -41.7, "centre": "Si2", "centre's_charge": 1.97, "centre's_neighbours": [{"atoms": "Si2–O6", "group": "OH(Si), which leaves", "length_ang": 4.017, "bond_order": 0, "charge": -0.88, "hydrogen_bonds_accepted": 1}, {"atoms": "Si2–O1", "group": "OH", "length_ang": 1.623, "bond_order": 0.78, "charge": -0.9, "hydrogen_bonds_accepted": 0}, {"atoms": "Si2–O3", "group": "OH", "length_ang": 1.635, "bond_order": 0.74, "charge": -0.88, "hydrogen_bonds_accepted": 1}, {"atoms": "Si2–O4", "group": "O(Si)", "length_ang": 1.604, "bond_order": 0.75, "charge": -1.02, "hydrogen_bonds_accepted": 0}, {"atoms": "Si2–O12", "group": "O(P)", "length_ang": 1.643, "bond_order": 0.67, "charge": -0.98, "hydrogen_bonds_accepted": 0}]}], "barrier": {"at_25_C_kJ_per_mol": {"ωB97M-V": 82.0, "PBE0-D3(BJ)": 76.0, "r²SCAN-D4": 70.8, "LC-ωPBE-D3(BJ)": 77.1, "ωB97M-V in C-PCM": 82.6}, "range_over_the_methods_kJ_per_mol": 11.8, "that_range_as_percent_of_ωB97M-V's_barrier": 14, "by_ωB97M-V_it_runs": "from the separate reactants to saddle 2", "its_parts_by_ωB97M-V_kJ_per_mol": {"energy_in_a_vacuum": -35.2, "the_continuum": 44.8, "zero_point_energy": 7.5, "thermal_enthalpy": -7.5, "minus_T_times_entropy": 72.5}, "the_same_rise_by_the_structures'_B3LYP-D4_kJ_per_mol": 81.5}, "rates": [{"celsius": 25, "barrier_by_ωB97M-V_kJ_per_mol": 82.0, "log10_of_the_rate_per_second_with_1_mol_per_L_of_etchant": {"ωB97M-V": -1.6, "PBE0-D3(BJ)": -0.5, "r²SCAN-D4": 0.4, "LC-ωPBE-D3(BJ)": -0.7, "ωB97M-V in C-PCM": -1.7}, "log10_of_the_dilute_rate_constant_from_the_separate_reactants_by_ωB97M-V_L_per_mol_s": -1.6}, {"celsius": 80, "barrier_by_ωB97M-V_kJ_per_mol": 94.7, "log10_of_the_rate_per_second_with_1_mol_per_L_of_etchant": {"ωB97M-V": -1.1, "PBE0-D3(BJ)": -0.3, "r²SCAN-D4": 0.5, "LC-ωPBE-D3(BJ)": -0.4, "ωB97M-V in C-PCM": -1.2}}, {"celsius": 160, "barrier_by_ωB97M-V_kJ_per_mol": 113.0, "log10_of_the_rate_per_second_with_1_mol_per_L_of_etchant": {"ωB97M-V": -0.7, "PBE0-D3(BJ)": 0.1, "r²SCAN-D4": 0.7, "LC-ωPBE-D3(BJ)": -0.1, "ωB97M-V in C-PCM": -0.7}}], "another_path": {"mechanism": "associative: the centre takes a new group, and the bond breaks afterwards", "points": ["the reactants' complex", {"point": "saddle 4", "what": "Between the two ends of its descents, Si2–O12 forms and H26 moves from O13 to O3.", "unstable_mode_per_cm": "96i", "that_mode_mostly_changes": ["Si2–O12"], "free_energy_at_25_C_kJ_per_mol": {"ωB97M-V": 72.2, "PBE0-D3(BJ)": 73.0, "r²SCAN-D4": 69.0, "LC-ωPBE-D3(BJ)": 72.0, "ωB97M-V in C-PCM": 80.9}, "energy_without_thermal_terms_by_ωB97M-V_kJ_per_mol": 5.3, "centre": "Si2", "centre's_charge": 1.93, "centre's_neighbours": [{"atoms": "Si2–O6", "group": "O(Si), which leaves", "length_ang": 1.616, "bond_order": 0.74, "charge": -1.01, "hydrogen_bonds_accepted": 0}, {"atoms": "Si2–O1", "group": "OH", "length_ang": 1.613, "bond_order": 0.82, "charge": -0.92, "hydrogen_bonds_accepted": 0, "angle_from_the_leaving_atom": 118}, {"atoms": "Si2–O3", "group": "OH₂", "length_ang": 1.755, "bond_order": 0.51, "charge": -0.71, "hydrogen_bonds_accepted": 0, "angle_from_the_leaving_atom": 100}, {"atoms": "Si2–O4", "group": "O(Si)", "length_ang": 1.612, "bond_order": 0.74, "charge": -1.01, "hydrogen_bonds_accepted": 0, "angle_from_the_leaving_atom": 116}, {"atoms": "Si2–O12", "group": "O(P)", "length_ang": 2.47, "bond_order": 0.15, "charge": -1.02, "hydrogen_bonds_accepted": 0, "angle_from_the_leaving_atom": 81}], "other_changing_bonds": [{"atoms": "O3–H26", "length_ang": 1.072, "bond_order": 0.56}, {"atoms": "O13–H26", "length_ang": 1.398, "bond_order": 0.26}], "other_imaginary_modes_counted_as_real_per_cm": ["131i"]}, {"point": "intermediate 3", "what": "an adduct", "molecules": "Si₃H₁₁PO₈ + H₂O", "free_energy_at_25_C_kJ_per_mol": {"ωB97M-V": 42.9, "PBE0-D3(BJ)": 43.6, "r²SCAN-D4": 42.9, "LC-ωPBE-D3(BJ)": 40.4, "ωB97M-V in C-PCM": 45.7}, "energy_without_thermal_terms_by_ωB97M-V_kJ_per_mol": -24.2, "centre": "Si2", "centre's_charge": 1.89, "centre's_neighbours": [{"atoms": "Si2–O6", "group": "O(Si), which leaves", "length_ang": 1.638, "bond_order": 0.71, "charge": -1.02, "hydrogen_bonds_accepted": 0}, {"atoms": "Si2–O1", "group": "OH₂", "length_ang": 1.945, "bond_order": 0.37, "charge": -0.7, "hydrogen_bonds_accepted": 0, "angle_from_the_leaving_atom": 88}, {"atoms": "Si2–O3", "group": "OH", "length_ang": 1.662, "bond_order": 0.71, "charge": -0.87, "hydrogen_bonds_accepted": 1, "angle_from_the_leaving_atom": 119}, {"atoms": "Si2–O4", "group": "O(Si)", "length_ang": 1.638, "bond_order": 0.71, "charge": -1.02, "hydrogen_bonds_accepted": 0, "angle_from_the_leaving_atom": 118}, {"atoms": "Si2–O11", "group": "O(P)", "length_ang": 1.775, "bond_order": 0.51, "charge": -0.97, "hydrogen_bonds_accepted": 0, "angle_from_the_leaving_atom": 94}]}, {"point": "saddle 5", "what": "Between the two ends of its descents, H24 moves from O1 to O13 and H26 moves from O13 to O6.", "unstable_mode_per_cm": "140i", "that_mode_mostly_changes": ["O6–H26", "O1–H24"], "free_energy_at_25_C_kJ_per_mol": {"ωB97M-V": 82.2, "PBE0-D3(BJ)": 81.0, "r²SCAN-D4": 75.4, "LC-ωPBE-D3(BJ)": 79.8, "ωB97M-V in C-PCM": 88.2}, "energy_without_thermal_terms_by_ωB97M-V_kJ_per_mol": 8.6, "centre": "Si2", "centre's_charge": 1.88, "centre's_neighbours": [{"atoms": "Si2–O6", "group": "O(Si), which leaves", "length_ang": 1.744, "bond_order": 0.56, "charge": -1.02, "hydrogen_bonds_accepted": 1}, {"atoms": "Si2–O1", "group": "OH", "length_ang": 1.708, "bond_order": 0.62, "charge": -0.8, "hydrogen_bonds_accepted": 1, "angle_from_the_leaving_atom": 89}, {"atoms": "Si2–O3", "group": "OH", "length_ang": 1.676, "bond_order": 0.69, "charge": -0.87, "hydrogen_bonds_accepted": 1, "angle_from_the_leaving_atom": 94}, {"atoms": "Si2–O4", "group": "O(Si)", "length_ang": 1.653, "bond_order": 0.68, "charge": -1.01, "hydrogen_bonds_accepted": 0, "angle_from_the_leaving_atom": 93}, {"atoms": "Si2–O12", "group": "O(P)", "length_ang": 1.836, "bond_order": 0.46, "charge": -0.98, "hydrogen_bonds_accepted": 0, "angle_from_the_leaving_atom": 176}], "other_changing_bonds": [{"atoms": "O1–H24", "length_ang": 1.343, "bond_order": 0.29}, {"atoms": "O6–H26", "length_ang": 1.838, "bond_order": 0.07}, {"atoms": "O13–H24", "length_ang": 1.104, "bond_order": 0.53}]}, "intermediate 2", "saddle 3", "the products' complex"], "barrier_at_25_C_kJ_per_mol": {"ωB97M-V": 82.2, "PBE0-D3(BJ)": 81.0, "r²SCAN-D4": 75.4, "LC-ωPBE-D3(BJ)": 79.8, "ωB97M-V in C-PCM": 88.2}}, "a_third_path": {"mechanism": "associative: the centre takes a new group, and the bond breaks afterwards", "points": ["the reactants' complex", "saddle 4", "intermediate 3", {"point": "saddle 6", "what": "Between the two ends of its descents, Si2–O6 breaks, H22 moves from O8 to O6, H24 moves from O3 to O13 and H25 moves from O13 to O11.", "unstable_mode_per_cm": "623i", "that_mode_mostly_changes": ["O3–H24", "O13–H24"], "free_energy_at_25_C_kJ_per_mol": {"ωB97M-V": 85.3, "PBE0-D3(BJ)": 78.0, "r²SCAN-D4": 73.0, "LC-ωPBE-D3(BJ)": 79.5, "ωB97M-V in C-PCM": 88.2}, "energy_without_thermal_terms_by_ωB97M-V_kJ_per_mol": 16.7, "centre": "Si2", "centre's_charge": 1.9, "centre's_neighbours": [{"atoms": "Si2–O6", "group": "OH(Si), which leaves", "length_ang": 1.987, "bond_order": 0.34, "charge": -0.84, "hydrogen_bonds_accepted": 0}, {"atoms": "Si2–O1", "group": "OH", "length_ang": 1.644, "bond_order": 0.77, "charge": -0.9, "hydrogen_bonds_accepted": 0, "angle_from_the_leaving_atom": 88}, {"atoms": "Si2–O3", "group": "OH", "length_ang": 1.775, "bond_order": 0.52, "charge": -0.77, "hydrogen_bonds_accepted": 1, "angle_from_the_leaving_atom": 175}, {"atoms": "Si2–O4", "group": "O(Si)", "length_ang": 1.627, "bond_order": 0.71, "charge": -1.01, "hydrogen_bonds_accepted": 0, "angle_from_the_leaving_atom": 86}, {"atoms": "Si2–O12", "group": "O(P)", "length_ang": 1.662, "bond_order": 0.65, "charge": -0.99, "hydrogen_bonds_accepted": 0, "angle_from_the_leaving_atom": 86}], "other_changing_bonds": [{"atoms": "O3–H24", "length_ang": 1.218, "bond_order": 0.41}, {"atoms": "O6–H22", "length_ang": 1.026, "bond_order": 0.65}, {"atoms": "O8–H22", "length_ang": 1.561, "bond_order": 0.17}, {"atoms": "O11–H25", "length_ang": 1.611, "bond_order": 0.15}, {"atoms": "O13–H24", "length_ang": 1.207, "bond_order": 0.42}]}, "the products' complex"], "barrier_at_25_C_kJ_per_mol": {"ωB97M-V": 85.3, "PBE0-D3(BJ)": 78.0, "r²SCAN-D4": 73.0, "LC-ωPBE-D3(BJ)": 79.5, "ωB97M-V in C-PCM": 88.2}}, "net_reaction": {"about": "That bond's reaction with the neutral reagent, between separate molecules in the continuum with no explicit water, each at 1 mol/L but for water, which is pure. Against eight measured equilibria, ωB97M-V's net reactions are 28 kJ/mol (109%) too favourable for the four in which HF replaces a borate's OH, and 6 (47%) off on average for the rest.", "smiles": "O=P(O)(O)O + O[Si](O)(O[SiH3])O[SiH3] >> O=P(O)(O)O[Si](O)(O)O[SiH3] + O[SiH3]", "free_energy_at_25_C_kJ_per_mol": {"ωB97M-V": 14.0, "PBE0-D3(BJ)": 14.1, "r²SCAN-D4": 15.2, "LC-ωPBE-D3(BJ)": 12.8, "CCSD(T)": 15.6, "ωB97M-V in C-PCM": 17.2}, "energy_without_thermal_terms_by_ωB97M-V_kJ_per_mol": 4.5}, "other_saddles_or_held_points": {"about": "These are the structures' own B3LYP-D4 energies, with no thermal terms, above the reactants' complex. None is on the paths above.", "list": [{"between": ["intermediate 3", "an adduct"], "is_a_saddle": true, "energy_kJ_per_mol": 68.6, "changing_bonds_ang": ["O–H 1.34", "O–H 1.82", "O–H 1.10"]}, {"between": ["intermediate 1", "an adduct"], "is_a_saddle": true, "energy_kJ_per_mol": 70.5, "changing_bonds_ang": ["O–H 1.15", "O–H 1.28"]}, {"between": ["the products' complex", "intermediate 1"], "is_a_saddle": true, "energy_kJ_per_mol": 74.3, "changing_bonds_ang": ["Si–O 1.89", "O–H 1.21", "O–H 1.40", "O–H 1.21", "O–H 1.08"]}]}, "starts_in_the_search": 10184, "doubts": ["Some of these results are doubtful; see the notes after them."], "series": ["Si–OSiH₃, with OH or OSiH₃ on the centre, in which what changes is the number of OSiH₃ groups on the centre", "Si(OSiH₃)–OSiH₃, with OH or F on the centre, in which what changes is the number of F groups on the centre", "Si(OSiH₃)(OH)₂–OSiH₃ with each etchant"], "structures_ang": {"the separate cluster": ["O -2.441 0.734 0.450", "Si -0.810 0.674 0.385", "O -0.113 2.071 0.872", "O -0.294 0.429 -1.129", "Si 0.935 0.482 -2.228", "O -0.396 -0.566 1.340", "Si 0.429 -1.984 1.510", "H -2.897 1.464 0.005", "H -0.295 2.407 1.763", "H 0.892 1.777 -2.947", "H 2.237 0.339 -1.533", "H 0.745 -0.633 -3.183", "H 1.373 -1.848 2.644", "H 1.174 -2.278 0.263", "H -0.540 -3.069 1.789"], "the reactants' complex": ["O -1.216 0.474 -0.902", "Si -0.059 -0.691 -0.739", "O 1.369 0.041 -0.899", "O -0.212 -1.857 -1.842", "Si 0.101 -2.549 -3.307", "O -0.250 -1.393 0.730", "Si -0.517 -2.934 1.318", "O -0.804 3.048 -0.331", "P 0.399 3.200 0.677", "O 1.593 2.416 0.261", "O 0.612 4.761 0.770", "O -0.099 2.891 2.121", "O 0.085 0.459 2.890", "H -2.144 0.252 -0.725", "H 1.510 0.929 -0.468", "H -0.819 -1.985 -4.321", "H -0.121 -4.006 -3.175", "H 1.506 -2.279 -3.694", "H 0.567 -3.832 0.862", "H -0.519 -2.826 2.791", "H -1.825 -3.428 0.830", "H -0.992 2.103 -0.602", "H -0.010 1.911 2.421", "H 0.902 5.192 -0.053", "H 0.970 0.272 3.243", "H -0.029 -0.169 2.145"], "saddle 1": ["O 0.867 -0.525 1.409", "Si -0.427 0.285 0.735", "O -1.689 -0.633 0.157", "O -0.140 1.744 0.054", "Si 0.607 2.394 -1.266", "O -1.145 0.807 2.162", "Si -1.500 2.267 2.822", "O 2.338 -1.863 -0.238", "P 1.444 -1.490 -1.475", "O 2.426 -1.092 -2.640", "O 0.781 -2.762 -2.062", "O 0.467 -0.423 -1.095", "O -1.565 -3.017 -1.156", "H 0.895 -0.501 2.378", "H -2.466 -0.597 0.737", "H -0.092 2.041 -2.522", "H 2.032 1.995 -1.343", "H 0.536 3.864 -1.081", "H -2.445 3.029 1.968", "H -2.134 2.021 4.140", "H -0.274 3.081 3.023", "H 1.934 -1.434 0.580", "H 3.035 -0.359 -2.439", "H -0.183 -2.934 -1.701", "H -1.659 -2.170 -0.648", "H -1.642 -3.726 -0.498"], "intermediate 1": ["O 1.515 -1.034 -0.383", "Si 0.649 0.409 -0.357", "O 0.685 1.353 1.026", "O 1.839 1.308 -1.184", "Si 1.880 2.060 -2.637", "O -0.538 0.642 -1.479", "Si -2.076 0.117 -1.755", "O 0.430 -2.825 1.079", "P -0.763 -1.885 1.459", "O -0.796 -1.616 2.974", "O -2.090 -2.694 1.231", "O -0.691 -0.626 0.634", "O 0.074 0.648 3.547", "H 2.384 -0.973 -0.807", "H 1.309 2.091 0.949", "H 1.615 1.117 -3.755", "H 3.241 2.625 -2.814", "H 0.896 3.171 -2.714", "H -2.143 -1.363 -1.819", "H -2.472 0.670 -3.072", "H -3.017 0.615 -0.724", "H 1.052 -2.309 0.467", "H 0.294 0.995 2.639", "H -2.208 -3.062 0.336", "H -0.628 1.225 3.889", "H -0.440 -0.658 3.271"], "saddle 2": ["O -1.151 -1.170 1.857", "Si -0.183 -0.874 0.547", "O 0.717 -2.387 0.639", "O -0.685 -1.186 -1.000", "Si -1.764 -0.619 -2.106", "O -0.940 0.807 0.464", "Si -2.178 1.447 1.380", "O 2.668 0.929 -1.105", "P 2.652 -0.054 0.010", "O 2.887 -1.545 -0.412", "O 3.778 0.350 1.040", "O 1.300 -0.046 0.781", "O 0.432 2.322 -0.861", "H -1.018 -2.031 2.281", "H 0.264 -3.144 0.242", "H -3.100 -0.419 -1.493", "H -1.865 -1.634 -3.180", "H -1.299 0.663 -2.691", "H -1.794 1.573 2.804", "H -3.409 0.638 1.250", "H -2.418 2.800 0.821", "H 1.313 1.860 -1.037", "H 2.109 -2.112 -0.053", "H 3.911 -0.261 1.788", "H 0.009 2.472 -1.726", "H -0.235 1.621 -0.238"], "intermediate 2": ["O 1.115 -1.503 -0.231", "Si 0.192 -0.166 0.070", "O 0.464 1.235 -0.786", "O -1.145 -0.277 1.026", "Si -1.557 0.120 2.576", "O -0.957 -0.781 -1.319", "Si -2.618 -1.088 -1.143", "O 3.543 0.901 0.899", "P 2.273 1.483 1.674", "O 1.816 2.784 0.889", "O 2.544 1.795 3.090", "O 1.209 0.399 1.413", "O 0.225 -1.335 -3.505", "H 1.922 -1.561 0.301", "H -0.012 1.363 -1.619", "H -3.004 -0.167 2.708", "H -0.797 -0.700 3.548", "H -1.311 1.558 2.831", "H -3.039 -1.499 -2.502", "H -3.316 0.149 -0.746", "H -2.846 -2.189 -0.189", "H 4.354 1.432 0.994", "H 1.304 2.522 0.080", "H -0.328 -1.177 -4.288", "H 0.475 -2.273 -3.557", "H -0.507 -1.025 -2.213"], "saddle 3": ["O -0.461 -0.008 -1.501", "Si -0.538 -0.375 0.104", "O -0.769 -1.918 0.590", "O 0.223 0.631 1.125", "Si 0.086 1.865 2.210", "O 1.578 -1.056 -0.242", "Si 2.900 -0.415 0.555", "O -4.522 1.056 0.028", "P -3.110 1.125 -0.384", "O -2.168 0.104 0.307", "O -2.390 2.504 -0.045", "O -2.964 0.902 -1.947", "O 1.831 -2.999 -1.978", "H 0.397 -0.073 -1.945", "H 0.997 -3.093 -2.466", "H 1.144 1.670 3.228", "H 0.296 3.158 1.521", "H -1.245 1.840 2.859", "H 2.773 -0.638 2.012", "H 4.098 -1.124 0.044", "H 3.015 1.031 0.268", "H 0.028 -2.463 0.671", "H -2.038 0.648 -2.181", "H -2.838 3.298 -0.383", "H 1.965 -3.861 -1.552", "H 1.710 -1.809 -0.898"], "the products' complex": ["O 0.388 -2.742 2.222", "Si 0.079 -1.462 1.274", "O -1.168 -0.550 1.810", "O 1.436 -0.615 1.151", "Si 2.919 -0.328 0.480", "O -0.359 1.795 -1.038", "Si 0.402 2.989 -0.162", "O -0.101 -2.844 -2.569", "P -0.464 -1.673 -1.757", "O 0.514 -0.469 -1.996", "O -1.935 -1.195 -2.029", "O -0.420 -1.977 -0.205", "O -2.619 0.610 -0.231", "H -0.328 -3.342 2.480", "H -3.508 0.976 -0.100", "H 2.856 0.923 -0.304", "H 3.895 -0.182 1.583", "H 3.300 -1.462 -0.393", "H -0.503 4.157 -0.020", "H 1.609 3.359 -0.930", "H 0.781 2.502 1.186", "H -1.259 1.494 -0.742", "H 0.226 0.436 -1.645", "H -1.127 -0.137 2.687", "H -2.317 0.246 0.632", "H -2.297 -0.511 -1.385"], "saddle 4": ["O -0.258 -1.674 -1.404", "Si 0.219 -1.087 0.020", "O 0.581 -2.634 0.766", "O -0.859 -0.630 1.128", "Si -1.788 0.641 1.638", "O 1.671 -0.384 0.103", "Si 2.504 1.005 -0.240", "O -2.318 2.045 -2.120", "P -0.867 1.373 -2.281", "O 0.013 2.485 -3.035", "O -0.906 0.182 -3.193", "O -0.372 1.132 -0.886", "O 0.680 -2.931 3.217", "H -0.497 -1.051 -2.147", "H 1.207 -3.243 0.338", "H -0.967 1.848 1.871", "H -2.885 0.917 0.687", "H -2.372 0.203 2.929", "H 1.970 2.155 0.521", "H 3.896 0.745 0.199", "H 2.504 1.283 -1.691", "H -2.763 2.236 -2.964", "H 0.142 3.303 -2.525", "H 1.053 -2.145 3.652", "H -0.215 -3.028 3.585", "H 0.625 -2.749 1.832"], "intermediate 3": ["O 1.705 1.235 1.144", "Si 0.465 0.301 -0.029", "O -0.197 1.791 -0.352", "O 1.802 -0.235 -0.809", "Si 2.155 -1.222 -2.086", "O -0.058 -0.541 1.274", "Si -1.205 -1.677 1.617", "O -3.146 -0.582 -1.617", "P -1.728 -0.191 -2.233", "O -1.735 1.381 -2.429", "O -0.667 -0.485 -1.148", "O -1.572 -0.921 -3.505", "O 0.682 1.850 3.455", "H 2.554 0.778 1.260", "H 0.243 2.579 -0.001", "H 3.630 -1.348 -2.130", "H 1.672 -0.625 -3.353", "H 1.548 -2.560 -1.899", "H -1.091 -1.975 3.063", "H -0.973 -2.914 0.835", "H -2.560 -1.151 1.327", "H -3.354 -0.175 -0.757", "H -1.226 1.827 -1.696", "H 0.430 1.055 3.952", "H 1.355 1.465 2.067", "H 1.272 2.340 4.049"], "saddle 5": ["O 0.914 -1.362 -0.533", "Si -0.105 -0.059 -0.105", "O 0.214 1.463 -0.731", "O -1.293 -0.263 1.026", "Si -1.461 0.007 2.644", "O -1.166 -0.498 -1.417", "Si -2.811 -0.594 -1.413", "O 3.400 0.636 0.558", "P 2.263 1.247 1.507", "O 1.885 2.665 0.897", "O 2.702 1.386 2.912", "O 1.076 0.309 1.252", "O 0.433 -2.083 -2.787", "H 1.766 -1.436 -0.075", "H -0.246 1.675 -1.556", "H -2.887 -0.245 2.962", "H -0.619 -0.919 3.438", "H -1.130 1.409 2.996", "H -3.224 -0.801 -2.825", "H -3.434 0.658 -0.917", "H -3.308 -1.738 -0.611", "H 4.261 1.083 0.617", "H 1.255 2.525 0.138", "H 0.817 -1.861 -1.776", "H 1.048 -1.730 -3.457", "H -0.352 -1.473 -2.746"], "saddle 6": ["O -0.875 -1.906 -0.406", "Si 0.031 -0.536 -0.345", "O 1.522 -1.435 0.003", "O 0.531 0.186 -1.714", "Si 1.876 0.579 -2.590", "O -1.654 0.494 -0.561", "Si -2.020 1.587 -1.798", "O -2.093 0.604 1.939", "P -0.664 0.446 2.394", "O -0.122 1.792 3.061", "O -0.313 -0.667 3.335", "O 0.233 0.294 1.081", "O 1.670 -2.060 2.338", "H -1.813 -1.792 -0.619", "H 1.739 -2.181 -0.580", "H 2.791 1.398 -1.761", "H 2.568 -0.653 -3.034", "H 1.416 1.355 -3.762", "H -1.035 2.687 -1.826", "H -2.033 0.842 -3.071", "H -3.365 2.111 -1.475", "H -2.045 0.622 0.379", "H -0.386 2.605 2.597", "H 1.627 -1.787 1.163", "H 0.909 -1.572 2.802", "H 1.505 -3.012 2.451"]}, "notes_on_the_results": {"doubts": ["For saddle 4: a further imaginary mode of 131i cm⁻¹ remained, though it was pushed along that mode and relaxed again."]}, "run_times": ["search by a learned potential (OrbMol-v2) plus a model of solvation (26 atoms): 591 s on 32 vCPUs (AMD EPYC).", "convergence of saddles, with the descents to their ends, by B3LYP-D4 in C-PCM water, in PySCF, 10 runs (26 atoms): 330 to 1,245 s each on 16 vCPUs (AMD EPYC, Intel Xeon).", "relaxation of the lowest candidates by B3LYP-D4 in C-PCM water, in PySCF, 6 runs (26 atoms): 211 to 952 s each on 16 vCPUs (AMD EPYC, Intel Xeon).", "vibrations by B3LYP-D4 in C-PCM water, in PySCF, 12 runs (26 atoms): 459 to 685 s each on 32 vCPUs (AMD EPYC, Intel Xeon).", "def2-TZVPD single points in PySCF, in four functionals in SMD water, and in ωB97M-V also in C-PCM and a vacuum, 13 runs (26 atoms): 496 to 705 s each on 8 vCPUs (AMD EPYC, Intel Xeon).", "search by a learned potential (OrbMol-v2) plus a model of solvation, 4 runs (11 to 17 atoms): 87 to 210 s each on 16 vCPUs (AMD EPYC).", "relaxation of the lowest candidates by B3LYP-D4 in C-PCM water, in PySCF, 4 runs (6 to 15 atoms): 17 to 315 s each on 4 vCPUs (AMD EPYC, Intel Xeon).", "vibrations by B3LYP-D4 in C-PCM water, in PySCF, 2 runs (15 to 17 atoms): 145 to 258 s each on 16 vCPUs (AMD EPYC).", "vibrations by B3LYP-D4 in C-PCM water, in PySCF, 3 runs (6 to 11 atoms): 21 to 162 s each on 4 vCPUs (AMD EPYC).", "search by a learned potential (OrbMol-v2) plus a model of solvation, 2 runs (6 to 8 atoms): 18 to 161 s each on 4 vCPUs (AMD EPYC).", "relaxation of the lowest candidates by B3LYP-D4 in C-PCM water, in PySCF (17 atoms): 330 s on 8 vCPUs (AMD EPYC).", "def2-TZVPD single points in PySCF, in four functionals in SMD water, and in ωB97M-V also in C-PCM and a vacuum, 5 runs (6 to 17 atoms): 39 to 459 s each on 4 vCPUs (AMD EPYC)."]}